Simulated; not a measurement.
{"formula": "LaRuAl4Si2", "space_group": "P4/mmm", "property": "Bader charges", "method": {"name": "r²SCAN, with Bader's analysis of the density", "program": "our DFT code", "known_error": "In our tests on over 100 crystals, our DFT code's and VASP's mean charges of an element differed by 0.01 e in the median, and by about 0.3 e at most, in perchlorates, where our DFT code's match a calculation with all the electrons."}, "notes": ["A Bader charge is not an oxidation state: in a salt it's usually smaller, and in an alloy it also counts how the atoms share the space.", "Our own script averages the atoms' charges, and gives any maximum of the density on a bond between two like atoms of a non-metal or metalloid to those atoms.", "Electrons between the atoms, as in an electride, count as an atom's unless the density has a maximum there."], "values": {"mean_charges_e": {"La": 1.44, "Ru": -4.5, "Al": 1.7, "Si": -1.88}, "mean_basin_volumes_Å3": {"La": 21.8, "Ru": 37.5, "Al": 8.3, "Si": 26.7}}, "structure": {"cell": {"a": 4.208, "c": 8.238}, "sites": [["La", "1a", 0, 0, 0], ["Ru", "1b", 0, 0, 0.5], ["Al", "4i", 0, 0.5, 0.3359], ["Si", "2h", 0.5, 0.5, 0.1415]], "relaxed_in": "r²SCAN", "starting_structure": "a calculated one, made by putting other elements into a structure from the Materials Project or the Crystallography Open Database and relaxing it with the learned potential PET-OMat"}, "ground_state": {"method": "r²SCAN", "program": "our DFT code", "energy_above_hull_meV_per_atom": 5, "magnetic_order": "none"}, "run_times": {"this_property": ["Our DFT code, r²SCAN single point with Bader charges (8 atoms, 576 k-points): 21 s on 4 vCPUs (AMD EPYC)."]}}